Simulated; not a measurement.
{"material": "amorphous Zr₅₄Ba₄₆ oxide", "family": "amorphous high-κ oxides", "design": {"base": "Zr", "second": "Ba", "second_percent": 46, "third": null, "third_percent": 0, "fourth": null, "fourth_percent": 0, "nitrogen": 0}, "nominal_atomic_percent": {"Ba": 18.11, "O": 60.63, "Zr": 21.26}, "method": "One cell of this glass, which learned potentials quenched from the melt and DFT then relaxed. One cell's values scatter about the glass's. Springs kept the hot anions from pairing. So fast a quench leaves more disorder than a real glass has, and the composition may really crystallise or unmix. VASP then calculated the cells in r²SCAN+rVV10 at one k-point, without spin. A cell counts as relaxed if no force is over 0.15 eV/Å. A learned potential proposes how the ions follow a strain or a field, and directions in which it slides are pinned. That can leave one cell's modulus a fifth too high. The moduli are Voigt's averages, an upper bound. Neighbours are counted within 1.32 times the cation's usual distance to its three nearest anions, and their means are over the cations. The mean bond length averages each kind of bond's median. The formation energy is from the elements' crystals and molecules, whose runs had their own cutoff and k-meshes, with no correction. The electrons' responses are plain r²SCAN's. The spectrum is of independent electrons on a finer mesh, with the empty bands raised by HSE06's shift. Tauc's line is fitted where α is 30,000 to 200,000 per cm, and no gap is given where it ends well below the cells' lowest transitions. The index is at 633 nm, from ε∞ in a finite field, with that spectrum's dispersion.", "check_against_measurements": {"summary": "Against measurements on dense films and bulk glasses of oxides and oxynitrides, this method's mean error, and its root-mean-square error in a change, were: density 1% low and 5% (45 cases); Young's modulus 18% low and 21% (29 cases); index 1% high and 3% (34 cases); dielectric constant κ 3% low and 37% (76 cases); Tauc gap 13% low and 23% (31 cases, and 1 with no value). Over amorphous materials of all sorts, they were 1% high and 2% for 50 bond lengths, and 1% high and 13% for 53 coordination numbers. No formation energy or thermal conductivity was compared.", "properties": {"density": {"bar": "met", "least_change_taken_as_resolved": "12%"}, "Young's modulus": {"bar": "missed, with an error in a change of 21% (23% among films), against a bar of 11% and 64% for predicting no change", "least_change_taken_as_resolved": "26%"}, "refractive index": {"bar": "missed, with an error in a change of 4.1% among films, against a bar of 3.5% and 19% for predicting no change", "least_change_taken_as_resolved": "7%"}, "dielectric constant κ": {"bar": "missed, with an error in a change of 37% (45% among films), against a bar of 15% and 90% for predicting no change", "least_change_taken_as_resolved": "57%"}, "Tauc gap": {"bar": "missed, with an error in a change of 23%, against a bar of 9% and 39% for predicting no change", "least_change_taken_as_resolved": "26%"}, "mean bond length": {"bar": "missed, with an error in a change of 2.7% among films, against a bar of 2% and 22% for predicting no change", "least_change_taken_as_resolved": "4%"}, "mean coordination number": {"bar": "missed, with an error in a change of 13% (15% among films), against a bar of 10% and 69% for predicting no change", "least_change_taken_as_resolved": "17%"}}}, "known_limit": "In the comparison with measurements, five of nine films with much La or Zr had a calculated κ of 1.6 to 1.8 times the measured one, though two of LaLuO₃ had a third too little. So a rise in κ that comes from adding either may not be real.", "atoms_in_the_cell": {"Ba": 18, "O": 60, "Zr": 21}, "density_g_per_cm3": 5.241, "youngs_modulus_gpa": 67.675, "mean_coordination": 6.436, "mean_bond_length_angstrom": 2.432, "formation_energy_ev_per_atom": -3.466, "static_dielectric_constant": 17.178, "refractive_index": 1.96, "tauc_gap_ev": 5.269, "bulk_modulus_gpa": 66.895, "shear_modulus_gpa": 25.415, "electronic_dielectric_constant": 3.723, "hse06_gap_between_levels_at_gamma_ev": 4.749, "failures": [], "structure_from_the_learned_potential": {"cubic_cell_side_angstrom": 11.94, "positions_angstrom": {"Ba": [[6.326, 2.253, 0.201], [0.151, 2.79, 1.706], [2.847, 5.219, 5.102], [3.773, 1.84, 3.407], [7.203, 2.544, 4.984], [7.143, 6.768, 5.895], [8.722, 10.25, 6.189], [9.556, 2.094, 10.188], [11.526, 4.639, 7.154], [8.102, 8.299, 2.539], [1.293, 9.463, 5.331], [2.469, 1.817, 10.431], [10.04, 7.66, 8.974], [0.036, 10.886, 0.002], [8.43, 10.656, 11.357], [5.697, 7.088, 10.588], [11.188, 1.206, 4.898], [4.078, 9.824, 0.426]], "O": [[4.253, 10.403, 8.247], [5.17, 3.989, 3.836], [4.243, 1.473, 7.351], [10.262, 6.53, 11.329], [5.76, 7.069, 3.229], [10.183, 9.116, 0.692], [10.197, 4.264, 0.661], [1.021, 5.645, 0.3], [9.499, 2.53, 3.262], [6.382, 11.707, 7.344], [0.54, 6.135, 9.546], [8.002, 6.341, 9.903], [3.087, 4.8, 10.569], [11.077, 0.413, 2.25], [2.468, 11.252, 11.05], [6.577, 0.34, 9.965], [10.586, 11.897, 9.797], [5.942, 5.022, 8.064], [7.793, 5.086, 3.926], [2.657, 3.736, 7.592], [0.517, 6.712, 5.651], [8.494, 0.184, 4.418], [6.094, 9.612, 10.814], [7.647, 3.891, 10.645], [7.695, 4.161, 1.517], [6.707, 9.461, 4.636], [8.291, 9.754, 8.754], [5.919, 8.339, 8.079], [7.626, 2.651, 7.95], [1.746, 2.715, 5.039], [3.979, 9.681, 5.667], [10.139, 4.453, 9.435], [7.206, 6.589, 0.761], [0.21, 2.906, 11.043], [5.425, 0.441, 4.845], [4.869, 2.798, 9.655], [3.428, 6.868, 0.355], [2.146, 8.9, 7.56], [3.134, 8.567, 10.18], [8.753, 1.101, 0.402], [2.598, 0.194, 5.614], [0.092, 1.795, 7.325], [4.431, 7.186, 5.717], [8.967, 5.607, 7.264], [5.044, 4.487, 0.954], [1.067, 8.27, 0.288], [11.188, 11.035, 6.462], [8.062, 10.823, 2.068], [9.591, 7.955, 4.944], [5.09, 10.275, 2.719], [0.368, 9.998, 9.281], [2.516, 5.396, 2.549], [2.681, 2.688, 1.045], [6.694, 1.229, 2.572], [3.013, 8.518, 3.082], [3.515, 6.491, 8.656], [10.735, 4.766, 4.329], [1.845, 0.181, 8.375], [9.944, 6.464, 2.302], [0.274, 7.622, 2.816]], "Zr": [[4.098, 4.485, 8.74], [9.064, 0.708, 2.29], [2.201, 6.806, 10.48], [4.435, 11.555, 6.384], [2.099, 7.262, 1.894], [6.63, 11.358, 3.496], [7.913, 4.695, 8.674], [8.462, 5.367, 11.768], [11.541, 4.798, 10.882], [6.153, 5.183, 2.543], [4.833, 8.685, 4.08], [6.06, 1.528, 8.495], [2.136, 1.826, 6.787], [9.328, 4.474, 2.777], [2.362, 10.216, 9.245], [4.007, 8.195, 7.409], [11.155, 7.492, 0.912], [3.119, 4.61, 0.73], [6.35, 10.185, 8.905], [11.021, 6.764, 4.3], [11.755, 11.713, 8.241]]}}, "structure_relaxed_by_dft": {"cubic_cell_side_angstrom": 11.922, "positions_angstrom": {"Ba": [[6.3, 2.257, 0.213], [0.231, 2.859, 1.79], [2.835, 5.2, 5.08], [3.737, 1.815, 3.417], [7.189, 2.536, 4.966], [7.108, 6.749, 5.917], [8.716, 10.228, 6.153], [9.542, 2.079, 10.212], [11.583, 4.641, 7.198], [8.109, 8.285, 2.575], [1.279, 9.459, 5.284], [2.465, 1.811, 10.412], [10.028, 7.67, 8.948], [0.024, 10.912, 0.001], [8.398, 10.631, 11.343], [5.689, 7.042, 10.556], [11.165, 1.256, 4.901], [4.042, 9.732, 0.424]], "O": [[4.24, 10.39, 8.229], [5.148, 3.992, 3.823], [4.22, 1.477, 7.335], [10.265, 6.525, 11.316], [5.744, 7.072, 3.236], [10.167, 9.128, 0.701], [10.195, 4.262, 0.685], [1.031, 5.616, 0.308], [9.457, 2.521, 3.28], [6.37, 11.695, 7.338], [0.538, 6.093, 9.52], [8.004, 6.337, 9.89], [3.083, 4.782, 10.53], [11.096, 0.452, 2.275], [2.466, 11.233, 11.045], [6.573, 0.354, 9.967], [10.534, 11.857, 9.772], [5.951, 5.024, 8.057], [7.793, 5.1, 3.914], [2.63, 3.726, 7.563], [0.555, 6.699, 5.623], [8.473, 0.18, 4.411], [6.082, 9.571, 10.787], [7.629, 3.888, 10.641], [7.685, 4.169, 1.509], [6.683, 9.459, 4.612], [8.274, 9.726, 8.719], [5.895, 8.315, 8.046], [7.643, 2.641, 7.947], [1.705, 2.708, 5.019], [3.943, 9.669, 5.659], [10.111, 4.435, 9.449], [7.209, 6.612, 0.759], [0.213, 2.892, 11.069], [5.414, 0.455, 4.842], [4.849, 2.794, 9.64], [3.418, 6.849, 0.331], [2.108, 8.904, 7.539], [3.139, 8.549, 10.126], [8.737, 1.086, 0.424], [2.582, 0.195, 5.588], [0.082, 1.803, 7.353], [4.391, 7.176, 5.703], [8.99, 5.598, 7.256], [5.063, 4.535, 0.919], [1.066, 8.248, 0.276], [11.185, 11.026, 6.437], [8.042, 10.798, 2.072], [9.587, 7.922, 4.954], [5.025, 10.299, 2.716], [0.362, 9.994, 9.285], [2.499, 5.343, 2.529], [2.749, 2.655, 1.026], [6.678, 1.246, 2.572], [3.001, 8.482, 3.057], [3.488, 6.469, 8.627], [10.792, 4.718, 4.267], [1.847, 0.181, 8.347], [9.943, 6.463, 2.31], [0.282, 7.629, 2.821]], "Zr": [[4.094, 4.472, 8.708], [9.068, 0.698, 2.311], [2.2, 6.785, 10.436], [4.424, 11.539, 6.379], [2.081, 7.219, 1.872], [6.598, 11.349, 3.469], [7.939, 4.678, 8.665], [8.451, 5.369, 11.756], [11.517, 4.784, 10.892], [6.151, 5.193, 2.55], [4.808, 8.683, 4.073], [6.059, 1.528, 8.491], [2.118, 1.815, 6.78], [9.329, 4.46, 2.759], [2.351, 10.21, 9.225], [3.968, 8.179, 7.4], [11.134, 7.503, 0.918], [3.141, 4.594, 0.706], [6.338, 10.155, 8.883], [11.02, 6.731, 4.292], [11.724, 11.704, 8.227]]}}, "run_times": ["melt and quench on the learned potential PET-MAD-S 1.6 (with VASP's single points, to correct its pressure), 6 runs (99 atoms): 7,254 to 11,470 s each on 4 vCPUs (AMD EPYC).", "r²SCAN+rVV10 relaxation in VASP, 6 runs (99 atoms): 393 to 2,442 s each on 16 vCPUs (AMD EPYC, Intel Xeon).", "r²SCAN response to a field in VASP, 4 runs (99 atoms): 1,418 to 8,792 s each on 16 vCPUs (AMD EPYC, Intel Xeon).", "r²SCAN+rVV10 force constants in VASP, 4 runs (99 atoms): 804 to 1,635 s each on 16 vCPUs (AMD EPYC, Intel Xeon).", "r²SCAN+rVV10 elastic constants in VASP, 6 runs (99 atoms): 1,224 to 1,883 s each on 16 vCPUs (AMD EPYC, Intel Xeon).", "HSE06 levels in VASP, 4 runs (99 atoms): 364 to 576 s each on 16 vCPUs (AMD EPYC, Intel Xeon).", "r²SCAN optical spectrum in VASP, 4 runs (99 atoms): 849 to 2,268 s each on 16 vCPUs (AMD EPYC, Intel Xeon)."]}